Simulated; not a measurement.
{"material": "amorphous SiO₂/largely crystalline HfO₂ with an oxide layer of 75% Sr and 25% In", "family": "dipole layers between amorphous silica and largely crystalline hafnia", "design": {"dopant": "Sr", "codopant": "In", "share": 25}, "added_cations_1e14_per_cm2": {"In": 1.81, "Sr": 5.44}, "method": "Learned potentials made this structure. NEP89 quenched the two films, and PET-MAD relaxed them, and then, with every mass set to 25 u, melted the middle of the stack at 5000 K, held it at 3200 K for 4.5 ps, cooled it to 1400 K in 9 ps and then to 100 K, and relaxed it. r²SCAN at 500 eV (PAW, Γ point, dipole correction) then relaxed it for up to 12 steps, towards 0.12 eV/Å. Atoms tagged 0 stayed where the potentials put them, and those tagged 2 moved as one body. The undoped stacks' and crystalline oxides' values were calculated beforehand in the DFT code, with the same PAW files. A threshold shift is the vacuum step of a blank, which is the same stack with a layer of HfO₂, less this stack's.", "check_against_measurements": "This method missed its check: for six elements, differences between mean shifts were 0.32 V off, where 0.25 was allowed and predicting no change gives 0.44. That supports a large change's direction, and not its size. The other quantities are unchecked. No measured shift was compared for In. Measured with Sr alone, in other stacks: the most negative of five caps of unknown dose (Kirsch et al., Applied Physics Letters, 2008), whose shifts were 0.25 to 0.6 V in size (Sivasubramani et al., VLSI Symposium 2007).", "limits": "There is no silicon channel, gate metal or fixed charge, and the layer was put at the interface by hand. The potentials have no explicit long-range electrostatics. PET-MAD's energies favour large dipoles more than r²SCAN's do, so it probably exaggerates differences between layers. The slab's free faces can set its gap. The melt's height is fixed by an assumed volume for each oxide, which the added thickness mostly repeats.", "note": "This is one small glass. Its step scatters from glass to glass by 0.6 to 1.2 V, depending on the layer, so only the mean of many is a prediction. A state's shares are as the DFT code divides it among the atoms, and another division would give other shares.", "zero_of_the_shifts": "The blank only adds HfO₂ to HfO₂, which should shift nothing, yet its vacuum step lies 0.26 ± 0.05 V from that of the stack with no layer, for an unknown cause. So the zero of these shifts is unsure by about that much, and those from the blank were mostly more negative than the measured ones.", "threshold_shift_of_all_cells_V": {"mean": -1.067, "standard_error": 0.08, "cells": 127, "mean_from_the_stack_with_no_layer": -0.805}, "r2SCAN": {"vacuum_step_hafnia_less_silica_eV": -1.377, "slab_gap_eV": 3.804, "highest_filled_state_shares": {"O": 0.95, "Si": 0.03, "Hf": 0.0, "Sr": 0.01, "In": 0.0}, "lowest_empty_state_shares": {"O": 0.56, "Si": 0.03, "Hf": 0.18, "Sr": 0.02, "In": 0.22}, "threshold_shift_V": -0.167, "largest_force_left_eV_per_angstrom": 0.117, "dopants": {"In": {"effective_coordination_number": 4.78, "oxygen_bond_angstrom": 2.119, "share_of_its_oxygens_on_Si": 0.38, "share_of_its_oxygens_on_Hf": 0.62}, "Sr": {"effective_coordination_number": 5.14, "oxygen_bond_angstrom": 2.491, "share_of_its_oxygens_on_Si": 0.59, "share_of_its_oxygens_on_Hf": 0.48}}, "Si_O_Si_bridges": 41, "oxygens_on_one_Si": 14, "O_O_bonds": 0}, "structure_from_the_learned_potentials": {"cell_angstrom": [10.5, 10.5, 29.0], "elements": "O Si Si Si O O O Si O O O O O O O Si O O Si Si O O Si O O Si O O Si O Si O Si O Si O O O Si O O O O O Si Si O O O Si O O O O Si O O Si O O O O O Si O Si O Si Si Si O O O O O Hf O Hf O O Hf Hf Hf Hf Hf O O O Hf O O O O Hf O Hf O O O O O O O O O O O O O Hf O Hf Hf O Hf Hf O O O O Hf Hf O O O Hf O O Hf O Hf Hf Hf O O O Hf O O O O Hf O O O Sr O Sr Sr O Sr O In Sr O O O Sr In O O", "tags": "11101010011010101100010010001110100001111110111101101010100001010011101011112111111121212122222122121222122212212221111121112221112222112212212111111111111111111", "positions_angstrom": [[2.665, 6.391, 14.492], [7.182, 8.757, 10.408], [2.184, 4.91, 14.937], [6.634, 8.382, 7.435], [0.169, 7.299, 13.162], [3.826, 2.789, 8.75], [8.463, 7.783, 10.348], [9.465, 2.589, 8.203], [0.504, 2.255, 7.739], [7.284, 7.124, 13.429], [10.382, 5.854, 10.53], [0.215, 10.23, 7.696], [5.995, 7.995, 11.258], [9.564, 5.928, 6.015], [7.306, 10.13, 11.283], [0.152, 10.073, 6.061], [9.676, 0.45, 11.664], [6.715, 5.457, 11.35], [8.408, 1.641, 5.766], [4.251, 2.934, 7.21], [5.741, 6.997, 7.437], [4.79, 6.296, 12.904], [5.97, 5.375, 7.358], [7.142, 5.053, 6.294], [4.325, 5.669, 10.066], [5.689, 0.572, 6.028], [8.088, 7.968, 6.892], [10.138, 7.206, 8.326], [10.464, 1.537, 10.814], [3.514, 4.082, 15.403], [5.635, 4.839, 10.21], [8.391, 1.663, 7.401], [4.152, 2.428, 10.331], [6.766, 9.087, 8.877], [2.854, 0.858, 6.074], [1.548, 0.157, 5.402], [4.211, 0.313, 5.358], [1.152, 0.904, 9.931], [10.008, 7.311, 9.99], [7.712, 10.495, 17.018], [5.484, 3.295, 10.708], [0.157, 1.019, 14.606], [0.532, 2.649, 11.857], [4.683, 4.481, 6.911], [1.093, 8.315, 12.343], [4.981, 4.686, 15.836], [6.072, 3.725, 15.163], [9.427, 2.371, 9.832], [3.076, 2.492, 6.149], [2.003, 2.819, 12.587], [0.416, 8.44, 10.793], [6.43, 4.784, 8.794], [5.757, 0.899, 14.809], [9.149, 4.119, 7.806], [6.243, 6.721, 12.286], [2.651, 0.53, 7.684], [5.068, 6.277, 15.48], [9.586, 7.378, 6.792], [9.504, 0.503, 5.367], [8.792, 3.213, 5.367], [6.974, 1.133, 5.177], [4.203, 0.918, 10.68], [6.045, 9.573, 6.522], [8.182, 0.537, 12.3], [5.433, 1.809, 7.065], [8.686, 4.574, 6.312], [2.591, 7.853, 12.013], [1.601, 0.43, 14.301], [4.159, 6.984, 14.255], [1.196, 0.878, 8.318], [2.488, 1.525, 13.414], [10.424, 8.464, 5.895], [8.462, 2.882, 20.078], [8.513, 2.149, 15.856], [1.376, 2.525, 20.226], [8.37, 6.811, 18.206], [10.152, 1.198, 22.008], [3.172, 3.452, 19.666], [4.854, 7.834, 20.101], [7.061, 5.474, 19.026], [7.098, 2.167, 14.41], [10.352, 3.807, 19.697], [10.083, 9.205, 19.684], [8.567, 1.547, 18.096], [6.652, 4.977, 23.396], [10.402, 0.427, 17.347], [4.904, 8.929, 23.76], [6.732, 2.345, 18.211], [4.904, 7.561, 22.29], [3.127, 7.194, 18.187], [3.148, 3.727, 21.81], [6.652, 6.445, 22.002], [10.156, 3.726, 21.813], [10.152, 4.976, 23.399], [3.15, 1.198, 22.005], [9.285, 10.442, 15.647], [4.899, 3.68, 23.761], [1.405, 8.926, 23.762], [6.529, 7.699, 17.8], [10.151, 6.446, 22.006], [3.746, 10.104, 18.286], [1.404, 3.679, 23.773], [1.401, 0.869, 23.823], [8.402, 0.872, 23.822], [2.818, 2.307, 17.997], [8.398, 6.124, 23.82], [6.659, 3.725, 21.813], [4.903, 0.87, 23.815], [4.884, 2.384, 20.174], [4.903, 2.311, 22.289], [6.66, 8.974, 21.807], [1.92, 0.59, 17.704], [1.402, 7.561, 22.287], [1.401, 6.122, 23.82], [8.403, 7.563, 22.288], [1.154, 6.503, 18.319], [9.943, 3.091, 17.874], [10.224, 7.977, 18.031], [1.753, 4.828, 19.195], [1.352, 7.607, 20.087], [10.152, 10.223, 23.393], [3.079, 8.76, 19.61], [4.412, 8.532, 14.339], [8.746, 5.908, 16.472], [3.154, 6.446, 22.006], [6.654, 10.226, 23.392], [10.154, 8.975, 21.806], [1.446, 10.091, 19.44], [6.477, 3.67, 19.695], [9.893, 5.633, 19.051], [1.401, 2.314, 22.296], [8.404, 2.315, 22.294], [3.151, 10.222, 23.392], [8.407, 3.68, 23.771], [9.171, 4.629, 14.055], [4.678, 4.923, 19.9], [3.151, 4.975, 23.397], [6.656, 1.197, 22.002], [8.787, 0.183, 19.578], [4.904, 6.123, 23.823], [8.406, 8.929, 23.763], [5.126, 6.385, 18.578], [3.151, 8.974, 21.805], [1.437, 9.701, 13.235], [8.488, 7.913, 20.055], [8.927, 4.345, 11.693], [1.756, 4.129, 13.536], [4.096, 9.713, 12.202], [6.501, 8.874, 15.411], [9.047, 8.543, 15.429], [6.566, 9.625, 19.467], [2.36, 0.216, 15.739], [9.617, 4.044, 15.982], [2.336, 5.71, 11.15], [1.078, 5.079, 16.117], [7.708, 2.098, 12.441], [8.1, 0.092, 13.863], [4.864, 1.638, 16.843], [9.137, 6.73, 14.419], [2.983, 3.191, 11.352], [4.989, 4.617, 17.443]]}, "structure_after_r2SCAN": {"cell_angstrom": [10.5, 10.5, 29.0], "elements": "O Si Si Si O O O Si O O O O O O O Si O O Si Si O O Si O O Si O O Si O Si O Si O Si O O O Si O O O O O Si Si O O O Si O O O O Si O O Si O O O O O Si O Si O Si Si Si O O O O O Hf O Hf O O Hf Hf Hf Hf Hf O O O Hf O O O O Hf O Hf O O O O O O O O O O O O O Hf O Hf Hf O Hf Hf O O O O Hf Hf O O O Hf O O Hf O Hf Hf Hf O O O Hf O O O O Hf O O O Sr O Sr Sr O Sr O In Sr O O O Sr In O O", "tags": "11101010011010101100010010001110100001111110111101101010100001010011101011112111111121212122222122121222122212212221111121112221112222112212212111111111111111111", "positions_angstrom": [[2.521, 6.418, 14.444], [7.14, 8.706, 10.392], [2.047, 4.917, 14.796], [6.634, 8.382, 7.435], [0.187, 7.399, 13.068], [3.826, 2.789, 8.75], [8.46, 7.788, 10.376], [9.465, 2.589, 8.203], [0.504, 2.255, 7.739], [7.205, 7.074, 13.382], [10.325, 5.838, 10.507], [0.215, 10.23, 7.696], [5.942, 7.95, 11.225], [9.564, 5.928, 6.015], [7.194, 10.113, 11.191], [0.152, 10.073, 6.061], [9.623, 0.336, 11.546], [6.642, 5.426, 11.334], [8.408, 1.641, 5.766], [4.251, 2.934, 7.21], [5.741, 6.997, 7.437], [4.707, 6.274, 12.91], [5.97, 5.375, 7.358], [7.142, 5.053, 6.294], [4.301, 5.681, 10.005], [5.689, 0.572, 6.028], [8.088, 7.968, 6.892], [10.138, 7.206, 8.326], [10.432, 1.473, 10.784], [3.353, 4.034, 15.205], [5.583, 4.821, 10.183], [8.391, 1.663, 7.401], [4.094, 2.432, 10.326], [6.766, 9.087, 8.877], [2.854, 0.858, 6.074], [1.548, 0.157, 5.402], [4.211, 0.313, 5.358], [1.153, 0.886, 9.924], [9.992, 7.302, 9.97], [7.536, 10.366, 16.711], [5.427, 3.291, 10.714], [0.034, 1.02, 14.45], [0.447, 2.588, 11.83], [4.683, 4.481, 6.911], [1.137, 8.368, 12.238], [4.86, 4.529, 15.598], [5.925, 3.733, 14.714], [9.401, 2.324, 9.81], [3.076, 2.492, 6.149], [1.918, 2.867, 12.501], [0.482, 8.41, 10.68], [6.43, 4.784, 8.794], [5.51, 0.821, 14.373], [9.149, 4.119, 7.806], [6.149, 6.679, 12.256], [2.651, 0.53, 7.684], [4.878, 6.18, 15.491], [9.586, 7.378, 6.792], [9.504, 0.503, 5.367], [8.792, 3.213, 5.367], [6.974, 1.133, 5.177], [4.131, 0.927, 10.69], [6.045, 9.573, 6.522], [8.129, 0.489, 12.154], [5.433, 1.809, 7.065], [8.686, 4.574, 6.312], [2.644, 7.894, 11.987], [1.503, 0.475, 14.171], [4.027, 6.966, 14.239], [1.196, 0.878, 8.318], [2.415, 1.636, 13.408], [10.424, 8.464, 5.895], [8.246, 2.712, 19.687], [8.266, 2.076, 15.609], [1.17, 2.286, 19.819], [8.166, 6.641, 17.931], [9.933, 0.967, 21.633], [2.974, 3.326, 19.322], [4.645, 7.621, 19.724], [6.854, 5.324, 18.712], [6.892, 2.082, 14.131], [10.166, 3.645, 19.36], [9.885, 9.05, 19.321], [8.351, 1.416, 17.851], [6.433, 4.746, 23.021], [10.207, 0.243, 17.189], [4.684, 8.698, 23.386], [6.477, 2.086, 17.906], [4.684, 7.33, 21.915], [2.916, 6.994, 17.818], [2.928, 3.496, 21.435], [6.432, 6.214, 21.627], [9.936, 3.495, 21.438], [9.932, 4.745, 23.024], [2.931, 0.966, 21.63], [9.169, 10.355, 15.43], [4.68, 3.449, 23.386], [1.185, 8.695, 23.387], [6.355, 7.576, 17.504], [9.932, 6.214, 21.631], [3.512, 9.971, 18.035], [1.185, 3.448, 23.398], [1.182, 0.638, 23.448], [8.182, 0.641, 23.447], [2.682, 2.224, 17.644], [8.179, 5.893, 23.445], [6.44, 3.494, 21.438], [4.684, 0.639, 23.44], [4.652, 2.206, 19.819], [4.683, 2.08, 21.914], [6.44, 8.743, 21.432], [1.707, 0.526, 17.577], [1.182, 7.33, 21.912], [1.182, 5.891, 23.445], [8.183, 7.332, 21.913], [0.935, 6.292, 17.92], [9.797, 2.906, 17.542], [10.038, 7.8, 17.702], [1.52, 4.673, 18.922], [1.142, 7.408, 19.736], [9.933, 9.992, 23.018], [2.852, 8.529, 19.271], [4.308, 8.499, 14.377], [8.555, 5.784, 16.164], [2.934, 6.215, 21.631], [6.435, 9.995, 23.017], [9.935, 8.744, 21.431], [1.253, 9.909, 19.232], [6.215, 3.504, 19.298], [9.684, 5.446, 18.703], [1.182, 2.082, 21.922], [8.185, 2.084, 21.92], [2.932, 9.991, 23.017], [8.188, 3.449, 23.396], [9.224, 4.608, 13.785], [4.451, 4.787, 19.525], [2.932, 4.744, 23.022], [6.436, 0.966, 21.627], [8.54, 0.004, 19.299], [4.684, 5.892, 23.448], [8.186, 8.698, 23.388], [4.925, 6.233, 18.157], [2.932, 8.743, 21.43], [1.436, 9.816, 13.032], [8.289, 7.743, 19.716], [8.836, 4.277, 11.488], [1.629, 4.22, 13.364], [4.154, 9.814, 12.302], [6.49, 8.686, 15.236], [9.017, 8.472, 15.2], [6.333, 9.482, 19.154], [2.21, 0.171, 15.608], [9.413, 3.916, 15.704], [2.282, 5.783, 11.031], [0.928, 5.052, 15.974], [7.688, 2.055, 12.248], [7.971, 0.033, 13.693], [4.625, 1.28, 16.523], [9.143, 6.67, 14.203], [2.893, 3.22, 11.263], [4.975, 4.292, 17.18]]}, "run_times": ["melt and quench of 2 cells with the learned potential PET-MAD, 64 runs (161 atoms): 3,834 to 8,552 s each on 4 vCPUs (AMD EPYC).", "r²SCAN relaxation, 128 runs (161 atoms): 103 to 1,333 s each on 16 vCPUs (AMD EPYC, Intel Xeon).", "HSE06 single point, 4 runs (161 atoms): 414 to 574 s each on 16 vCPUs (AMD EPYC)."]}